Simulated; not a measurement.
{"formula": "Sr4MnN4", "space_group": "Pnma", "property": "band gap and magnetic moments under pressure", "method": {"name": "r²SCAN, from cells of slightly less and more volume with the shape and atoms relaxed, at 0 K", "program": "dft", "known_error": "In our tests of r²SCAN on nine mostly stiff crystals without moments, the gap's dE/d ln V was on average 1.0 eV from the measured one and its dE/dP 7 meV per GPa, though a soft crystal's error per GPa can be many times that, and those tests say nothing of a magnet's slopes."}, "notes": ["The remaining notes are on the crystal's structure and ground state.", "r²SCAN can choose the wrong magnetic order, or give one to a crystal that really has none."], "caution": "Some of these results are doubtful; see the notes after them.", "structure": {"cell": {"a": 11.647, "b": 5.239, "c": 11.47}, "sites": [["Sr", "4c", 0.0558, 0.25, 0.1118], ["Sr", "4c", 0.2292, 0.25, 0.4763], ["Sr", "4c", 0.3614, 0.25, 0.1627], ["Sr", "4c", 0.4082, 0.25, 0.8196], ["Mn", "4c", 0.1349, 0.25, 0.8524], ["N", "4c", 0.0687, 0.25, 0.335], ["N", "4c", 0.1812, 0.25, 0.7133], ["N", "4c", 0.2328, 0.25, 0.9722], ["N", "4c", 0.4968, 0.25, 0.609]], "relaxed_in": "r²SCAN", "starting_structure": "a calculated one from the Materials Project"}, "values": {"gap_slope_with_pressure_meV_per_GPa": -6.1, "gap_slope_with_log_volume_eV": 0.32, "least_direct_gap_slope_with_log_volume_eV": 0.41, "log_moment_slope_with_log_volume": 0.48, "hydrostatic_bulk_modulus_GPa": 52.9}, "ground_state": {"method": "r²SCAN", "program": "dft", "energy_above_hull_meV_per_atom": 46, "band_gap_eV": 0.73, "magnetic_order": "antiferromagnetic"}, "notes_on_the_results": {"notes": ["With 2% less and more volume (steps of 0.02 in ln V), and the shape and atoms relaxed, in the same magnetic order, the pressure changes by +1.09 and −1.02 GPa, which is a bulk modulus of 52.9 GPa. Each 1% of volume changes a by 0.54%, b by 0.11% and c by 0.35%.", "The r²SCAN gap changes by −7 meV when squeezed and by +6 meV when stretched, so dE/d ln V is 0.32 eV and dE/dP is −6.1 meV per GPa.", "The least direct gap changes by −9 meV when squeezed and by +8 meV when stretched, so its dE/d ln V is 0.41 eV and its dE/dP is −7.7 meV per GPa.", "The integral of the spin density's size, which is 0.15 μB per atom, changes by −0.97% when squeezed and by +0.97% when stretched, so d ln m/d ln V is 0.48.", "A slope of under 1 eV in the volume is within the method's error, so even its sign is unsure.", "The remaining notes are on the crystal's structure and ground state.", "Learned potentials relaxed some other structures of this formula and put them higher, and DFT didn't calculate them, so one may still be lower.", "Without a U, the gap in r²SCAN of a compound with moments on an open d shell can be several times too narrow."]}, "run_times": {"this_property": ["r²SCAN relaxation in a fixed cell, 7 runs (72 atoms, 36 k-points, spin-polarised): from 1.7 min to 6.7 min (both of those: 5 steps) on 16 vCPUs, summing to 28 min.", "r²SCAN single point with band energies, 3 runs (72 atoms, 36 k-points, spin-polarised): from 4.9 min (bands at 82 k-points) to 8.9 min (bands at 83 k-points) on 16 vCPUs, summing to 20 min.", "Together these used 13 vCPU-hours."]}}